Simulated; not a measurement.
{"formula": "Ti0.5Hf0.5", "space_group": "P6_3/mmc", "property": "random alloy", "of": {"alloy": "Ti1-xHfx", "x": 0.5}, "method": {"name": "r²SCAN on a special quasirandom cell of 60 atoms, at 0 K and without the entropy of mixing", "program": "The DFT code, and icet 4.0 for the arrangement", "known_error": "In our tests on six alloys of two metals, the mixing energy missed the measured or fitted one by 17 meV per atom on average, and by 48 in Cu–Au."}, "notes": ["Neither end member was found to have moments, and the cell was calculated without spin.", "The distances are means over each shared site's 12 nearest atoms.", "The formation energy is relative to ω-Ti (lower in r²SCAN than its usual form) and hcp Hf."], "structure": {"cell": {"a": 3.079, "c": 4.841}, "sites": [[{"Ti": 0.5, "Hf": 0.5}, "2c", "1/3", "2/3", 0.25]], "relaxed_in": "r²SCAN", "starting_structure": "one between the relaxed Ti and Hf, both begun in the structure of Ti, which is a measured one from the Crystallography Open Database"}, "values": {"mixing_energy_meV_per_atom": 38.2, "interaction_parameter_eV_per_shared_site": 0.153, "formation_energy_eV_per_atom": 0.046, "density_g_per_cm3": 9.46, "volume_Å3_per_atom": 19.87, "volume_above_vegards_law_percent": 0.7, "mean_nearest_neighbour_distances_Å": {"Ti–Ti": 3.01, "Ti–Hf": 3.04, "Hf–Hf": 3.08}}, "ground_state": {"method": "r²SCAN", "program": "dft", "energy_above_hull_meV_per_atom": 59}, "notes_on_the_results": {"notes": ["Among measured and predicted phases the hull is of HfTi2 (P6/mmm) and Hf in its lowest form, and lies 21 meV per atom below the end members in this structure, from which the mixing energy is taken.", "The mixing energy takes the end members on the cell's own k-points, and would be 38.1 meV per atom with them on their usual meshes. In our tests on small cells of metals, the k-points left errors of up to 4 meV per atom in the mixing energy.", "The structure is the supercell's average, in Ti's symmetry, and the atoms lie up to 0.15 Å from its sites. A learned potential took the relaxation's first steps, and DFT finished it.", "Another structure of this formula, one from Alexandria in space group Cmcm, lies 26 meV per atom below the crystal. That structure has a formation energy of 0.020 eV per atom and 19.9 Å³ per atom, and is listed with 4 atoms in its primitive cell. On its own mesh of k-points, that structure's gap is zero in r²SCAN (a full calculation may find another magnetic order, and a gap that differs by about 1 eV)."]}, "run_times": {"this_property": ["r²SCAN single point, 8 runs (2 atoms): from 1 s (1,764 k-points, light settings) to 72 s (3,000 k-points) on 4 vCPUs, summing to 2.4 min.", "r²SCAN single point (60 atoms, 100 k-points): 19 min on 32 vCPUs (AMD EPYC).", "r²SCAN relaxation, 4 runs (2 atoms): from 9 s (3,179 k-points, 5 steps) to 51 s (5,733 k-points, 4 steps) on 4 vCPUs, summing to 2.4 min.", "r²SCAN relaxation (60 atoms, 48 k-points, 5 steps): 95 min on 16 vCPUs (AMD EPYC).", "r²SCAN single point with band energies, 2 runs (2 atoms): 3 s (1,521 k-points, bands at 424 k-points) and 8 s (1,152 k-points, bands at 356 k-points) on 4 vCPUs.", "The learned potential PET-MAD, first guess at the structure, which DFT may not use (2 atoms): 13 s on 4 vCPUs (AMD EPYC).", "The learned potential PET-MAD, relaxations of the shaken end members, with the choice of their supercell (60 atoms): 36 s on 4 vCPUs (AMD EPYC).", "icet and the learned potential PET-MAD, search for a special quasirandom structure, and its relaxation to start DFT from (60 atoms): 48 s on 4 vCPUs (AMD EPYC).", "Together these used 36 vCPU-hours.", "Its runs, timed or not, include those on its pure end members."]}}